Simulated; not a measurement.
{"defect": "a dangling bond on C, backed by three Si", "passivant": "N in place of the C", "place": "1.1 Å into the 4H-SiC from interface 2, the C face, (000-1), of 4H-SiC under Al₂O₃", "stack": "Al₂O₃ on 4H-SiC(0001)", "series": ["one dangling bond's passivants (at H172, a dangling bond on C, backed by three Si) in a stack of Al₂O₃ on 4H-SiC(0001), by the passivant", "N in place of the C on the dangling bonds in a stack of Al₂O₃ on 4H-SiC(0001)"], "model": "The clean cell has 285 atoms and is 11.1 × 11.1 Å in the plane. It repeats 12 Å of 4H-SiC and 12 Å of amorphous Al₂O₃, with no vacuum. The cell is a periodic stack of 12 Å of 4H-SiC(0001), at its own r²SCAN lattice in the plane, and 12 Å of amorphous Al₂O₃, of about 3.1 g/cm³. The channel's two faces have 13 Si–O, 7 C–Al, 6 C–O, 2 C–H and 2 Si–H bonds. The film has just enough oxygen to close every shell. The learned potentials NEP89 and PET-MAD melted the film and cooled it over about 90 ps, with restraints that kept the faces' chosen bonds, the layers and a small dipole, and kept it from crystallising. It was chosen from several such quenches for a clean gap and a weak field in the channel, in r²SCAN. r²SCAN made and undid 12 defects in it, to let it settle, and relaxed its atoms and its period. A real interface has many local structures, and this is only one model. The disorder of so small a cell leaves a built-in field of about 0.9 V/nm in the film, in HSE06, which shifts its levels with depth.", "method": "Plane-wave PAW DFT in our DFT code, with waves that fade out about a cutoff of 510 eV and end at 561, the one k-point (¼, ¼, ¼) and 0.01 eV of Gaussian smearing. The meta-GGA r²SCAN and the screened hybrid HSE06 each relaxed all the atoms, at a fixed lattice. The learned potential PET-MAD, which knows no charge, relaxed 12 starts of the bare defect and 17 with the passivant, and proposed their forms. Rough neutral single points, and then the relaxed states' orbitals, suggested which charges could be stable with the Fermi level between about -1.6 and 3.2 eV on HSE06's scale below. No charge past ±4 was tried, nor past ±2 in a cell that differs from the clean one only by an O atom or an added H. r²SCAN relaxed the likeliest forms, and any that were built by rule, with the charge +1, 0 or −1 when bare and +2, +1 or 0 with the passivant. HSE06 relaxed the lowest of them, and further starts. Each charge's lowest state was then solved again with a free spin and a search for lower electronic states. A charge counts only if it stays at the defect, and its periodic images are removed by this study's own solution of Komsa and Pasquarello's model for layered dielectrics. The single points are only of the charges that HSE06 holds. So small a cell can't show a shallow level. A layer's band edges are calculated apart, in the same functional on a k-mesh, and lined up by the potential at its inner atoms. They are the bulk material's, and lack a thin layer's confinement, though a monolayer's are those of the lone sheet. A crystal's have r²SCAN's shift from spin–orbit coupling, which nothing else has, and a glass's lie in the tails of its bands. No energy has vibrations or temperature.", "known_errors": "Against 10 measured activation energies of H₂'s reaction with dangling bonds and of the H's loss, with zero-point terms, HSE06 was 0.35 eV off on average (16% of their size). That missed our marks, but beat predicting no change between like cases. The others' mean misses were: HISS 0.36 eV (17%), r²SCAN 0.39 eV (18%). At the Si and Ge of a channel, its barriers counted from H₂ in the gas were on average 0.33 eV too low (21%), and its energies to free an H atom 0.48 eV too high (18%). Some of the measured barriers count from H₂ dissolved in the oxide, which could move that first error by 0.1 eV (6%) either way. Those are all in Si, SiGe, SiC or SiO₂, and no other material's, passivant's or step's energy was checked. r²SCAN's anharmonic X–H stretches were on average 2.6% from 12 measured ones, some of them on free surfaces. That failed our check, as it did no better between like cases than predicting no change. Against 10 measured levels of dangling bonds at Si and SiC under SiO₂, HSE06 was 0.58 eV off on average (28% of the gap). That failed our check, as it did no better between like cases than predicting no change. On Si its +1/0 levels were on average 0.31 eV too low (28%), and its 0/−1 levels 0.13 eV too high (12%). On SiC those of a C adatom over a second-layer C, which may not be the measured centre, were 2.01 eV too high (62%). On the hollow site, which was tried afterwards, its +1/0 level was 0.43 eV too low (13%), and its 0/−1 level 0.92 eV too high (28%). Against 46 measured levels of main-group defects in bulk crystals, placed in the middle of such stacks' channels, HSE06 gave a value for 43, and was 0.13 eV off on average (7% of the gap). That missed our marks, but beat predicting no change between like cases. Against 24 measured levels of transition metals placed likewise, HSE06 was 0.18 eV off on average (13% of the gap). That passed our check. Against 9 measured levels in insulators, which are less surely assigned, HSE06 gave a value for 7, and was 0.54 eV off on average (8% of the insulator's calculated gap), mostly too low. That missed our marks, but beat predicting no change between like cases. Against 36 measured valence offsets at insulators, HSE06 was 0.73 eV off on average (36% of their size), mostly too low. That missed our marks, but beat predicting no change between like cases. HSE06's isotropic hyperfine couplings were a median of 22% from 9 measured ones. That missed our marks, but beat predicting no change between like cases. This stack's HSE06 barrier for holes from 4H-SiC into amorphous Al₂O₃, at its (0001) face, is 0.25 eV (14%) under one laboratory's measurement. This stack's HSE06 barrier for electrons from 4H-SiC into amorphous Al₂O₃, at its (0001) face, is 0.89 eV (57%) under one laboratory's measurement. A 4×4 k-mesh moved r²SCAN's formation energies of seven defects by up to 0.03 eV (about 1%) in a stack on Si that is 12 Å wide, and a Si vacancy's by 0.18 eV (about 5%) in one of 11 Å. The search for forms had one round unless the method says two, and it can miss a lower one, above all in a glass. After one round, a harder search put some charge over 0.1 eV lower in r²SCAN in 18 of 70 random defects, by 0.55 eV on average (19% of those formation energies) and up to 1.3. After two, a third round did so in 8 of 50 others, by 0.47 eV on average (23% of those formation energies) and up to 1.0. A state with fewer than two unpaired electrons had our DFT code's light search for lower electronic states, and its standard one lowered none of 180 such states. In 139 defects, VASP's r²SCAN levels on the same structures differed by 0.02 eV on average (0.8% of the first layer's HSE06 gap). In 73 cases drawn at random, a wider search from another seed found a passivated form over 0.1 eV lower in r²SCAN for 21, by up to 3.44 eV (74% of its binding energy). In 69 cases, VASP's r²SCAN binding energy on the same structures differed by 0.03 eV on average (0.5%).", "notes": ["In HSE06 the conduction band of amorphous Al₂O₃ reaches into the gap of 4H-SiC, to 2.97 eV, so a level or a Fermi level over that lies in that band.", "Bare: At a level outside the gap of 4H-SiC, one of the two charges would in time give its carrier to those bands. It stays at the defect here, since this thin cell's gap is wider or its own atoms hold it.", "With the passivant: None of the other charges that were tried gave HSE06 a deep level in that range. This cell can't show a shallow level."], "conventions": "Edges, levels and orbitals count from each functional's own valence edge of 4H-SiC, where that layer comes nearest to the bare defect. A built-in field makes that edge vary with depth, which moves any energy that changes the charge. A binding energy is what it takes to remove the passivant, and a reaction energy is negative where passivation gives energy off. A solid element has its r²SCAN structure, a dense k-mesh, and no spin unless it's Cr, Mn, Fe, Co or Ni. An energy at an edge or at mid-gap has the Fermi level there in 4H-SiC, and each defect in its lowest held charge. Atoms keep their numbers in the clean stack, added ones follow those, and z runs across the layers. Each near atom is at its periodic image nearest the defect, so a bond may cross the cell's edge. An IAO charge is an atom's charge in our DFT code's intrinsic atomic orbitals.", "band_edges_eV": {"HSE06": {"4H-SiC": {"valence": 0.0, "conduction": 3.13}, "amorphous Al₂O₃": {"valence": -2.47, "conduction": 2.97}}, "HISS": {"4H-SiC": {"valence": 0.0, "conduction": 3.67}, "amorphous Al₂O₃": {"valence": -2.8, "conduction": 3.71}}, "TASK": {"4H-SiC": {"valence": 0.0, "conduction": 2.96}, "amorphous Al₂O₃": {"valence": -2.29, "conduction": 3.83}}, "r²SCAN": {"4H-SiC": {"valence": 0.0, "conduction": 2.6}, "amorphous Al₂O₃": {"valence": -2.04, "conduction": 2.34}}, "G₀W₀ from HSE06, in the bulk crystal, on HSE06's scale, with no like correction to the defect's levels": {"known_error": "G₀W₀'s edges aren't shown to be better than the hybrids'. It has no vertex terms or vibrations, its gap of Si is 1.41 eV, or 26% over the 1.12 measured at room temperature, and a start from r²SCAN made seven crystals' gaps 6 to 15% narrower.", "4H-SiC": {"valence": -0.68, "conduction": 3.01}}}, "reaction_energy_at_mid-gap_eV": {"exchanging atoms with N₂ molecules and graphite": {"HSE06": -3.01, "HISS": -3.26, "r²SCAN": -2.94}}, "effect on the gap of 4H-SiC": {"bare, it has a deep level in the gap; with the passivant, it is neutral across the gap": ["HSE06", "HISS", "r²SCAN"]}, "lowest_held_charges_as_the_Fermi_level_rises_through_that_gap": {"bare": {"HSE06": ["0", "−1"], "HISS": ["0", "−1"], "TASK": ["0", "−1"], "r²SCAN": ["0", "−1"]}, "passivated": {"HSE06": ["0"], "HISS": ["0"], "r²SCAN": ["0"]}}, "charge_transition_levels_eV": {"bare": {"+1/0": {"HSE06": -0.11, "HISS": -0.06, "TASK": -0.37}, "0/−1": {"HSE06": 1.27, "HISS": 1.71, "TASK": 0.77, "r²SCAN": 0.94}}, "passivated": "No deep level was found."}, "agreement_of_the_functionals": {"all_give_the_reaction_with_the_elements_one_sign": true, "all_give_one_effect_on_the_gap": true}, "bare_at_mid-gap_in_HSE06": [{"charge": "−1", "net_spin_moment_mu_B": 0, "atoms": [{"atom": "C14", "bonds_angstrom": {"Si28": 1.824, "Si26": 1.85, "Si29": 1.853, "Al261": 2.332}, "bond_angles_degrees": [72.5, 107.5, 108.7, 108.9, 114.3, 134.2], "iao_charge": -1.11, "iao_charge_in_the_clean_stack": -0.97}], "new_bonds_angstrom": {"C14–Al261": 2.33, "O256–Al261": 2.27}, "largest_move_of_a_host_atom_angstrom": {"within 5 Å": 0.64, "beyond": 0.22}, "localised_orbitals": [{"eV": 0.4, "spin": "both", "filling": 1.0, "share_on_the_near_atoms": 0.59, "largest_shares": {"C14": 0.23, "C3": 0.05, "O168": 0.04}}], "included_correction_for_periodic_images_eV": 0.11}], "passivated_in_HSE06": [{"charge": "0", "net_spin_moment_mu_B": 0, "atoms": [{"atom": "N286", "bonds_angstrom": {"Si28": 1.771, "Si29": 1.789, "Si26": 1.789}, "bond_angles_degrees": [112.4, 112.8, 115.8], "iao_charge": -1.03}], "new_bonds_angstrom": {"Si26–N286": 1.79, "Si28–N286": 1.77, "Si29–N286": 1.79}, "largest_move_of_a_host_atom_angstrom": {"within 5 Å": 0.08, "beyond": 0.03}, "included_correction_for_periodic_images_eV": 0.0, "near_atoms_angstrom": {"N286": [0.0, 0.0, 0.0], "Si28": [1.21, -1.18, 0.54], "Si29": [0.44, 1.68, 0.45], "Si26": [-1.68, -0.5, 0.38], "C41": [-1.73, -0.48, 2.26], "C44": [0.42, 1.74, 2.31], "C43": [1.26, -1.21, 2.37], "C13": [0.85, -2.83, -0.3], "C3": [2.9, -0.7, -0.15], "Al261": [1.14, -1.92, -2.05], "C15": [-0.78, 2.92, -0.28], "C11": [-2.94, 0.69, -0.3], "C4": [2.05, 2.23, -0.31], "C10": [-2.13, -2.19, -0.31], "O266": [-0.45, -1.49, -2.78], "O168": [2.65, -0.93, -1.56], "O173": [-0.32, 2.93, -1.68]}}], "charges_tried_and_not_held_with_the_passivant": {"HSE06": {"+1": "a hole lay in the stack's own filled states, wholly or in part"}, "r²SCAN": {"+2": "a hole lay in the stack's own filled states, wholly or in part", "+1": "a hole lay in the stack's own filled states, wholly or in part"}}, "run_times": ["r²SCAN relaxation in our DFT code, 9 runs (284 to 285 atoms): 49 to 322 s each on 16 vCPUs (AMD EPYC, Intel Xeon).", "search of the defect's forms with the learned potential PET-MAD, 2 runs (284 atoms): 256 to 464 s each on 16 vCPUs (AMD EPYC, Intel Xeon).", "r²SCAN single point with a search for lower states in our DFT code, 4 runs (284 to 285 atoms): 80 to 241 s each on 16 vCPUs (AMD EPYC, Intel Xeon).", "r²SCAN rough single points on the proposed forms in our DFT code, 3 runs (284 atoms): 24 to 116 s each on 16 vCPUs (Intel Xeon).", "HSE06 relaxation in our DFT code, 4 runs (284 to 285 atoms): 221 to 418 s each on 16 vCPUs (AMD EPYC, Intel Xeon).", "HSE06 single point with a search for lower states in our DFT code, 4 runs (284 to 285 atoms): 27 to 33 s each on one H200.", "HISS single point with a search for lower states in our DFT code, 4 runs (284 to 285 atoms): 41 to 77 s each on one H200.", "TASK single point with a search for lower states in our DFT code, 4 runs (284 to 285 atoms): 85 to 245 s each on 16 vCPUs (AMD EPYC, Intel Xeon).", "r²SCAN relaxation in our DFT code (284 atoms): 15 s on one H100.", "r²SCAN single point with a search for lower states in our DFT code (284 atoms): 20 s on one H100.", "HSE06 relaxation in our DFT code, 2 runs (284 atoms): 20 to 63 s each on one H100.", "HSE06 single point with a search for lower states in our DFT code (284 atoms): 30 s on one H100.", "HISS single point with a search for lower states in our DFT code (284 atoms): 48 s on one H100."]}